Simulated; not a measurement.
{"formula": "BaSn2Sb2", "space_group": "R-3m", "property": "surface energy and work function", "of": {"face": "(0 1 -1 2)", "termination": "Sn, with Sb at 0.89 Å beneath it as cut"}, "method": {"name": "r²SCAN+rVV10 on a slab", "program": "dft", "known_error": "In our r²SCAN tests, work functions were 0.2 eV too low on average and up to 0.7 (37 faces of 16 crystals), and five elements' mean surface energies within 21% of measurement; compounds' are untested."}, "notes": ["The surface stress is rough: in our test on one face of a metal, it went from 0.8 to 1.9 N/m with the mesh and the thickness.", "The cut breaks 4.5 Ba–Sb (3.47 Å), 4.5 Sn–Sb (2.98 Å) and 4.5 Sn–Sn (3.38 Å) bonds per nm², for the two new faces together.", "The slab is bare and stoichiometric. A learned potential (PET-OMat) chose its cut and starting positions, from which r²SCAN+rVV10 relaxed it. A reconstruction may have been missed, and no other thickness was tried.", "The values leave out spin–orbit coupling."], "caution": "Some of these results are doubtful; see the notes after them.", "structure": {"cell": {"a": 4.543, "c": 28.49}, "sites": [["Ba", "3a", 0, 0, 0], ["Sn", "6c", 0, 0, 0.204], ["Sb", "6c", 0, 0, 0.4131]], "relaxed_in": "r²SCAN+rVV10", "starting_structure": "a calculated one from the Alexandria database", "slab": {"atoms": 20, "thickness_A": 15.2, "surface_cell": {"a": 4.54, "b": 9.85, "gamma": 90.0}}}, "values": {"surface_energy_J_per_m2": 0.46, "work_function_eV": null, "tensile_surface_stress_averaged_over_directions_N_per_m": 0.2, "outer_atoms_move_out_from_slab_middle_A": {"Sn": -0.55}}, "ground_state": {"method": "r²SCAN+rVV10", "program": "dft", "energy_above_hull_meV_per_atom": 2, "magnetic_order": "none"}, "notes_on_the_results": {"notes": ["The crystal has next to no gap, but the slab has one of 0.43 eV, and its Fermi level is taken at the middle of that. So its levels are unreliable, and aren't given as values.", "The remaining notes are on the crystal's structure and ground state.", "The ground state's bands, in r²SCAN+rVV10, touch or overlap only slightly, and that functional can close a real gap."]}, "run_times": {"this_property": ["The learned potential PET-OMat, first guess at the structure, which DFT may not use (5 atoms): 10 s on 4 vCPUs (Intel Xeon).", "The learned potential PET-OMat, screening and relaxations of candidate slabs, 3 runs (at most 112 atoms): from 23 s (1 face) to 2.2 min (14 faces) on 16 vCPUs (AMD EPYC), summing to 3.2 min.", "r²SCAN+rVV10 relaxation in a fixed cell, 3 runs (cell with vacuum): from 7 s (10 atoms, 64 k-points, 4 steps) to 2.1 min (40 atoms, 16 k-points, 7 steps) on 16 vCPUs, summing to 3.4 min.", "r²SCAN+rVV10 single point, 5 runs: from 10 s (10 atoms, 144 k-points, cell with vacuum) to 2.0 min (40 atoms, 36 k-points, cell with vacuum) on 16 vCPUs, summing to 4.3 min.", "r²SCAN+rVV10 single point (5 atoms, 1,008 k-points): 45 s on 4 vCPUs (Intel Xeon).", "r²SCAN+rVV10 single point with band energies, 3 runs (cell with vacuum): from 10 s (10 atoms, 144 k-points, bands at 12 k-points) to 1.8 min (20 atoms, 72 k-points, bands at 18 k-points) on 16 vCPUs, summing to 3.2 min.", "Together these used 3.8 vCPU-hours.", "These runs were for 3 cuts of its faces together."]}}